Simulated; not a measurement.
{"formula": "SrNiRhP2", "space_group": "I-4m2", "property": "orbital make-up of the electronic states", "method": {"name": "r²SCAN, with Löwdin's projections of the states", "program": "our DFT code", "known_error": "In our tests on 61 crystals, our DFT code and VASP agreed within 0.05 eV on a centre and 1 point on a share nine times in ten, but another choice of orbitals often changes a share by 10 to 60% of itself, and typically moves a centre by 0.1 eV, or by 0.3 for an early metal's d and 0.7 for a metal's p."}, "notes": ["Our DFT code projects the states on free atoms' orbitals, made orthogonal by Löwdin's method, and our own script averages over energy, so counts and shares are approximate.", "A shell's centre is the mean energy of the middle 80% of its filled states, over all its element's atoms, and its marks are the means around their 10% and 90% points. Its count includes its share of the bonds, so a formally empty shell has one too.", "Energies are from the Fermi level, and states are counted down to −12 eV, or −17 for P 3p. A shell may have gaps between its marks, so its centre is a mean and needn't be a level. Weight in a distant band can pull a mark far out, and the centre too.", "Densities of states are of both spins, and are converged to about 5%, except beside narrow peaks and in dips. Those at the Fermi level are averaged over about 0.1 eV, so beside a steep edge they take in its tail.", "The rest of the states lies in shells that aren't named, such as most elements' outer s, or in no orbital, as between the atoms. Most metals' empty p shells aren't projected on, so their neighbours' counts and shares take in part of that weight.", "The empty d shell of Sr is projected on for the shares, and not for the counts.", "The d shell of Sr is wide enough to take in part of the neighbours' states, so its weight at the Fermi level can be too high."], "values": {"filled_shells": {"Ni 3d": {"electrons_per_atom": 8.9, "centre_eV": -2.44, "lower_mark_eV": -4.4, "upper_mark_eV": -0.9}, "Rh 4d": {"electrons_per_atom": 8.4, "centre_eV": -3.77, "lower_mark_eV": -6.2, "upper_mark_eV": -1.2}, "P 3p": {"electrons_per_atom": 3.9, "centre_eV": -4.32, "lower_mark_eV": -6.1, "upper_mark_eV": -1.0}}, "states_at_the_fermi_level_per_eV_per_atom": 0.73, "mean_states_per_eV_per_atom_in_ranges_from_the_fermi_level": {"−1.5 to 0 eV": 0.5, "−0.3 to 0 eV": 0.82, "0 to 0.3 eV": 0.66, "0 to 1.5 eV": 0.52}, "shares_at_the_fermi_level_percent": {"P 3p": 28, "Ni 3d": 27, "Rh 4d": 26, "Sr 4d": 11, "the rest": 8}, "states_at_the_fermi_level_per_eV_per_atom_of_its_element": {"Sr 4d": 0.42, "Ni 3d": 0.98, "Rh 4d": 0.95, "P 3p": 0.51}}, "structure": {"cell": {"a": 3.926, "c": 11.552}, "sites": [["Sr", "2a", 0, 0, 0], ["Ni", "2c", 0, 0.5, 0.25], ["Rh", "2d", 0, 0.5, 0.75], ["P", "4e", 0, 0, 0.353]], "relaxed_in": "r²SCAN", "starting_structure": "a calculated one from the Alexandria database"}, "ground_state": {"method": "r²SCAN", "program": "our DFT code", "energy_above_hull_meV_per_atom": 68, "magnetic_order": "none"}, "notes_on_the_results": {"notes": ["Within 1.5 eV of the Fermi level the density of states, per eV and atom and averaged over about 0.1 eV, is highest (0.97) at −0.30 eV. It stays above half of that from −0.53 to +0.62 eV. Within 1.5 eV of the Fermi level it is lowest (0.27) at −0.90 eV."]}, "run_times": {"this_property": ["Our DFT code, r²SCAN single point with density of states, 2 runs (5 atoms, 10×10×10 k-mesh, 18×18×18 k-mesh for the density of states): 18 to 19 s each on 16 vCPUs (AMD EPYC).", "Of these, the runs added for the analysis of the shells (methods run: r²SCAN) used 4.8 vCPU-minutes.", "Of these, the runs added for the analysis of the Fermi level (methods run: r²SCAN) used 5.1 vCPU-minutes.", "A calculation may also rest on runs that weren't added for it."]}}